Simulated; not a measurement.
{"formula": "In2CrPuO8", "space_group": "Cmmm", "property": "magnetic ground state among collinear orders", "method": {"name": "r²SCAN+U (U = 1 eV on Cr and 1 eV on Pu)", "program": "dft", "known_error": "On oxides and halides with a U in our tests, it told rightly whether a magnet has a net moment or is an antiferromagnet in 158 of 184, missed measured ordered moments by 0.3 μB on average, and gave an order to 10 of 11 that really have none."}, "notes": ["The moments are spins alone, and a site's is that within a sphere whose radius is about 0.4 of its atom's shortest bond.", "A label such as O1 counts that element's sites, in the structure's order.", "The values with spin–orbit coupling rest on a further run, with no atom moved and the spins started along c. All the others leave it out. A small change in an actinide's spin doesn't show that the coupling matters little.", "The moments on plutonium are the spins alone, without the orbital moment, which opposes the spin and is usually as large or larger. The real moments on plutonium, and their order, may be quite different, or they may vanish.", "In our tests on oxides, the gap in r²SCAN with a U missed measured ones by 0.5 eV on average, and was about as often too wide as too narrow."], "caution": "Some of these results are doubtful; see the notes after them.", "values": {"magnetic_order": "ferromagnetic", "kind_of_order_is_decided_in_this_method": true, "net_moment_μB_per_formula_unit": 4.0, "magnetisation_T": 0.31, "site_moments_μB": {"Cr": 1.73, "Pu": 2.35, "O1": -0.12, "O2": -0.07, "O3": -0.13}, "with_spin_orbit": {"sizes_of_spin_moments_μB": {"Cr": 1.73, "Pu": 2.17}, "net_spin_moment_μB_per_formula_unit": 3.9}, "without_it_on_the_same_k_points": {"sizes_of_spin_moments_μB": {"Cr": 1.73, "Pu": 2.35}, "net_spin_moment_μB_per_formula_unit": 4.0}, "list_of_orders": [{"order": "parallel spins", "energy_meV_per_magnetic_atom": 0}, {"order": "spins opposed in none of the Cr–Pu pairs at 3.21 Å, half of the Cr–Cr pairs at 4.80 Å and none at 6.88 Å", "energy_meV_per_magnetic_atom": 1.8}, {"order": "spins opposed in none of the Cr–Pu pairs at 3.21 Å, half of the Cr–Cr pairs at 4.80 Å and all at 6.88 Å", "energy_meV_per_magnetic_atom": 1.9}, {"order": "spins opposed in all of the Cr–Pu pairs at 3.21 Å, half of the Cr–Cr pairs at 4.80 Å and all at 6.88 Å", "energy_meV_per_magnetic_atom": 104}, {"order": "Cr opposed to Pu (spins opposed in all of the Cr–Pu pairs at 3.21 Å, none of the Cr–Cr pairs at 4.80 Å and none at 6.88 Å)", "energy_meV_per_magnetic_atom": 107}]}, "structure": {"cell": {"a": 6.7, "b": 6.882, "c": 6.425}, "sites": [["In", "4k", 0, 0, 0.2375], ["Cr", "2b", 0.5, 0, 0], ["Pu", "2c", 0.5, 0, 0.5], ["O", "4g", 0.2224, 0, 0], ["O", "4h", 0.1965, 0, 0.5], ["O", "8n", 0, 0.3181, 0.2365]], "relaxed_in": "r²SCAN+U (U = 1 eV on Cr and 1 eV on Pu)", "starting_structure": "a calculated one from the Alexandria database"}, "ground_state": {"method": "r²SCAN+U", "program": "dft", "energy_above_hull_meV_per_atom": 127}, "notes_on_the_results": {"notes": ["By their coarse meshes of k-points, the list's energies can be several meV off.", "This is the lowest state found from 17 collinear starts. The list's distances and energies, per Cr or Pu atom, are from rougher runs with fewer k-points, on the structure relaxed from parallel spins. With the full k-points, and relaxed only where that promised a gain, the best other state of short period (spins opposed in none of the Cr–Pu pairs at 3.21 Å, half of Cr–Cr at 4.80 Å and all at 6.88 Å) lies 1.9 meV per Cr or Pu atom higher. An order that turns over less often, as with two layers up and two down, or unevenly, as with one spin in four, lies closer to parallel spins, at +1.8 meV per Cr or Pu atom with the full k-points, but isn't counted as the best other state. The gap depends on the magnetic order: on the k-points of the final runs in r²SCAN+U, an order with opposed spins at +1.9 meV per Cr or Pu atom has a gap about 0.3 eV wider than the given order's. The list leaves out further states, from +5.1 up.", "The electrons with a U may settle in several states, and this is the lowest that a search found in this cell."]}}